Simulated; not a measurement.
{"formula": "Cu2NpIrO8", "space_group": "Cmmm", "property": "electric field gradients and quadrupole couplings", "method": {"name": "r²SCAN+U (U = 3 eV on Cu)", "program": "dft", "known_error": "These runs use the DFT code's usual PAW data, as the ground state did."}, "notes": ["The gradients are for atoms at rest. Vzz is the tensor's principal value of largest size. A coupling is the size of eQVzz/h, for the isotope's tabulated quadrupole moment Q (Stone, IAEA, INDC(NDS)-0833, 2021). A site's number counts its element's sites in the structure's order.", "Spin–orbit coupling is left out, which can move the gradients at and beside Np and Ir. In our tests it moved some heavy elements' by next to nothing, and Bi's in Bi₂Se₃ by over half.", "The gradients are those of the magnetic state, whose order, uneven filling of the orbitals or slight distortion can give a site a gradient or an asymmetry that the structure's symmetry forbids. Where it makes a site's atoms differ, the largest is given. An NQR line leaves out the hyperfine field of that order, which would split it.", "The gradient at Ir depends on how its open d shell is filled, which spin–orbit coupling, left out here, can change. In our tests on four salts of Fe with nearly degenerate d orbitals, the splittings were mostly 1.6 to 3 times too large.", "The remaining notes are on the crystal's structure and ground state.", "A partly filled 5f shell has several states in r²SCAN, and a calculation can end in one that is up to 0.1 eV per atom above the lowest, with another gap and another ranking of the magnetic orders.", "The ground state's moments on neptunium are the spins alone, without the orbital moments that spin–orbit coupling brings. The real moments on neptunium, and their order, may be quite different, or they may vanish.", "r²SCAN puts the filled 5f levels of neptunium too high and the empty ones too low, so the real gap may be much wider than r²SCAN's, as it was by 1.5 to 2 eV in our tests of three dioxides.", "The ground state's two gaps alone don't show whether spin–orbit coupling has inverted the bands.", "The magnetic orders were compared without spin–orbit coupling, which is strong on Ir, and can change which is lowest.", "r²SCAN+U can choose the wrong magnetic order, or give one to a crystal that really has none.", "Where Cu is beyond divalent, the gap and the moments can be false: r²SCAN with a U gave both to LaCuO₃, whose films are paramagnetic metals (Wang et al., arXiv:2504.07369, 2025)."], "caution": "Some of these results are doubtful; see the notes after them.", "structure": {"cell": {"a": 6.376, "b": 7.243, "c": 6.149}, "sites": [["Cu", "4k", 0, 0, 0.257], ["Np", "2b", 0.5, 0, 0], ["Ir", "2c", 0.5, 0, 0.5], ["O", "4g", 0.1896, 0, 0], ["O", "4h", 0.2008, 0, 0.5], ["O", "8n", 0, 0.3209, 0.2656]], "relaxed_in": "r²SCAN+U (U = 3 eV on Cu)", "starting_structure": "a calculated one from the Alexandria database"}, "values": {"sites": {"Cu": {"Vzz_1e21_V_per_m2": -19.5, "asymmetry": 0.16, "isotope": "63Cu", "quadrupole_coupling_size_MHz": 104, "highest_NQR_line_MHz": 52.0}, "Np": {"Vzz_1e21_V_per_m2": null}, "Ir": {"Vzz_1e21_V_per_m2": -10.6, "asymmetry": 0.77, "Vzz_axis": "along a (towards a neighbouring O)", "isotope": "191Ir", "quadrupole_coupling_size_MHz": 209, "highest_NQR_line_MHz": 115}, "O1": {"Vzz_1e21_V_per_m2": -5.58, "asymmetry": 0.0, "isotope": "17O", "quadrupole_coupling_size_MHz": 3.45, "highest_NQR_line_MHz": 1.04}, "O2": {"Vzz_1e21_V_per_m2": -7.01, "asymmetry": 0.9, "isotope": "17O", "quadrupole_coupling_size_MHz": 4.34, "highest_NQR_line_MHz": 1.17}, "O3": {"Vzz_1e21_V_per_m2": -8.06, "asymmetry": 0.66, "isotope": "17O", "quadrupole_coupling_size_MHz": 4.99, "highest_NQR_line_MHz": 1.4}}}, "ground_state": {"method": "r²SCAN+U", "program": "dft", "energy_above_hull_meV_per_atom": 52, "magnetic_order": "antiferromagnetic", "kind_of_order_is_decided_in_this_method": false}, "notes_on_the_results": {"notes": ["In 10²¹ V/m², Vzz comes out as +25.2 (asymmetry 0.04) at Np. That isn't given as a value, since the f shell may be partly filled, and this calculation can't be relied on for which of its orbitals are filled.", "By Löwdin's projections in the DFT code, Ir's d orbitals hold 6.62 electrons, and dxy + dx²−y² − (dxz + dyz)/2 − dz² is +0.05, with z along the axis of Vzz. These counts move charge from anions to cations, so they compare only between sites with like neighbours, and to about 0.03 electron. A positive imbalance makes Vzz more positive, but uneven p orbitals, which aren't counted, often outweigh it.", "The gradient at Ir is less sure than the known error says.", "Where the asymmetry is near 1, Vzz's sign and axis say little.", "The remaining notes are on the crystal's structure and ground state.", "Started from a learned potential's guess instead, DFT relaxes the crystal into another form, with space group P-1 and 11.37 Å³ per atom, which is 9 meV per atom lower, and which the energy above the hull doesn't count.", "The electrons with a U may settle in several states, and this is the lowest that a search found in this cell."]}, "run_times": {"this_property": ["r²SCAN+U single point with electric field gradients (24 atoms, 150 k-points, spin-polarised): 1.7 min on 4 vCPUs (Intel Xeon).", "r²SCAN+U single point (24 atoms, 150 k-points, spin-polarised): 45 s on 16 vCPUs (Intel Xeon).", "Together these used 19 vCPU-minutes."]}}